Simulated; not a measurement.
{"formula": "Nb6WSn", "space_group": "Pm-3", "property": "electric field gradients and quadrupole couplings", "method": {"name": "r²SCAN", "program": "dft", "known_error": "In our tests on 74 crystals, 83 quadrupole couplings of various elements lay typically 10% from the measured ones, and within 25% four times in five, though small ones can be far off."}, "notes": ["The gradients are for atoms at rest. Vzz is the tensor's principal value of largest size. A coupling is the size of eQVzz/h, for the isotope's tabulated quadrupole moment Q (Stone, IAEA, INDC(NDS)-0833, 2021).", "Spin–orbit coupling is left out, which can move the gradients at and beside W and Sn. In our tests it moved some heavy elements' by next to nothing, and Bi's in Bi₂Se₃ by over half."], "structure": {"cell": {"a": 5.254}, "sites": [["Nb", "6f", 0.2397, 0, 0.5], ["W", "1a", 0, 0, 0], ["Sn", "1b", 0.5, 0.5, 0.5]], "relaxed_in": "r²SCAN", "starting_structure": "a calculated one from the Alexandria database"}, "values": {"sites": {"Nb": {"Vzz_1e21_V_per_m2": -11.8, "asymmetry": 0.78, "Vzz_axis": "along ⟨100⟩", "isotope": "93Nb", "quadrupole_coupling_size_MHz": 91.6, "highest_NQR_line_MHz": 14.5}, "W": {"Vzz_1e21_V_per_m2": 0.0}, "Sn": {"Vzz_1e21_V_per_m2": 0.0}}}, "ground_state": {"method": "r²SCAN", "program": "dft", "energy_above_hull_meV_per_atom": 10, "magnetic_order": "none"}, "notes_on_the_results": {"notes": ["By Löwdin's projections, Nb's d orbitals hold 4.38 electrons, and dxy + dx²−y² − (dxz + dyz)/2 − dz² is +0.01, with z along the axis of Vzz. These counts move charge from anions to cations, so they compare only between sites with like neighbours, and to about 0.03 electron. A positive imbalance makes Vzz more positive, but uneven p orbitals, which aren't counted, often outweigh it."]}, "run_times": {"this_property": ["r²SCAN single point with electric field gradients (8 atoms, 2,662 k-points): 7 s on 16 vCPUs (AMD EPYC).", "r²SCAN single point with electric field gradients (8 atoms, 1,372 k-points): 17 s on 4 vCPUs (AMD EPYC).", "r²SCAN single point (8 atoms, 686 k-points): 14 s on 4 vCPUs (AMD EPYC).", "Together these used 3.9 vCPU-minutes."]}}